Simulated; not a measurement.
{"formula": "BaNiAs2", "space_group": "Fmm2", "property": "Bader charges", "method": {"name": "r²SCAN, with Bader's analysis of the density", "program": "our DFT code", "known_error": "In our tests on over 100 crystals, our DFT code's and VASP's mean charges of an element differed by 0.01 e in the median, and by about 0.3 e at most, in perchlorates, where our DFT code's match a calculation with all the electrons."}, "notes": ["Sites are numbered by element in the order of the structure's list, and are given only where an element's atoms differ by 0.05 e or more.", "A Bader charge is not an oxidation state: in a salt it's usually smaller, and in an alloy it also counts how the atoms share the space.", "Our own script averages the atoms' charges, and gives any maximum of the density on a bond between two like atoms of a non-metal or metalloid to those atoms.", "Electrons between the atoms, as in an electride, count as an atom's unless the density has a maximum there."], "caution": "The crystal's structure or ground state is in some doubt; see the notes after the results.", "values": {"mean_charges_e": {"Ba": 1.29, "Ni": 0.05, "As": -0.67}, "charges_of_unlike_sites_e": {"As1": -0.72, "As2": -0.61}, "mean_basin_volumes_Å3": {"Ba": 27.0, "Ni": 13.6, "As": 27.1}}, "structure": {"cell": {"a": 5.953, "b": 22.293, "c": 5.715}, "sites": [["Ba", "8c", 0, 0.1179, 0], ["Ni", "8b", 0.25, 0.25, 0.2487], ["As", "8c", 0, 0.2, 0.4986], ["As", "8d", 0.2075, 0, 0.2846]], "relaxed_in": "r²SCAN", "starting_structure": "a calculated one from the Alexandria database"}, "ground_state": {"method": "r²SCAN", "program": "our DFT code", "energy_above_hull_meV_per_atom": 54, "magnetic_order": "none"}, "notes_on_the_results": {"notes": ["The remaining notes are on the crystal's structure and ground state.", "Another structure of this formula, one built by analogy with a form of BaPdAs₂, in space group Cmcm, lies 21 meV per atom below the crystal."]}, "run_times": {"this_property": ["Our DFT code, r²SCAN single point with Bader charges (8 atoms, 576 k-points): 58 s on 4 vCPUs (AMD EPYC)."]}}